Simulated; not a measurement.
{"material": "amorphous Hf₀.₇Al₀.₃O₁.₅₉N₀.₁₈ on SiGe", "family": "amorphous insulators on silicon, germanium and other cubic channels", "design": {"channel": "SiGe", "host": "Hf", "guest": "Al", "share": 0.3, "nitrogen": 0.1}, "what": "one cell of amorphous Hf₀.₇Al₀.₃O₁.₅₉N₀.₁₈", "formula": "Al12Hf28N8O62", "method": "Quenched from the melt with the learned potential PET-MAD, which also gave the vibrations, and relaxed with its cell in r²SCAN (our DFT code). The gap with vibrations is from one snapshot, so its difference from the gap at rest is noisy. A gap is at Γ. It passes over one filled level for every 20 anions, and up to as many empty ones that are spread over fewer than ten atoms. The optical permittivity is from r²SCAN in VASP.", "check_against_measurements": {"summary": "This method failed its check, against internal photoemission from one group on 12 channels and photoemission from seven groups on silicon. Between channels, a change in the insulator's conduction edge over the channel's valence edge was 0.68 eV off (root mean square), where 0.5 was allowed and predicting no change gives 0.70. A change of insulator was 0.69 eV off for electrons, against 0.64, and 0.87 for holes, against 0.92. Without silica, both were about twice as far off as predicting no change. Against internal photoemission, the conduction edges of insulators other than silica lay 0.5 eV too low on silicon, on average, and 0.5 eV too high on germanium. Barriers for holes were 0.7 eV too high on average, and Al₂O₃'s and HfO₂'s on silicon 0.9 to 2.3 eV too high. Nine of the alloy channels weren't compared, SiGe among them. The channel's gap, which the barrier for electrons subtracts, is unchecked, as are the density, the permittivity and the bonds.", "properties": {}}, "caveats": ["By our own rule, a cell is partly crystallised if its cations' strongest Bragg peak is over half a perfect crystal's. Glassy ones have 0.15 to 0.4 of it, and some lie between.", "The hybrid's gaps of these glasses can miss those of real films by about 2 eV either way. Silica's is 9.9 eV against a measured 8.9 (Afanas'ev and Stesmans, 2000)."], "quench_ps": 13.8, "partly_crystallised": false, "density_g_cm3": 7.581, "optical_permittivity_zz": 4.026, "gap_ev": {"r2scan": 4.246, "hse06": 5.2, "dielectric_dependent_pbe0": 5.945, "dielectric_dependent_pbe0_with_vibrations": 5.402}, "cations": {"Al": {"anions_around": 4.333, "median_bond_angstrom": 1.816}, "Hf": {"anions_around": 6.286, "median_bond_angstrom": 2.11}}, "largest_force_left_ev_angstrom": 0.05, "structure_from_learned_potential": {"lattice_angstrom": [[11.218, 0.0, 0.0], [0.0, 11.218, 0.0], [0.0, 0.0, 11.218]], "sites_fractional": [["O", 0.8637, 0.9932, 0.3446], ["Hf", 0.3176, 0.855, 0.1372], ["O", 0.0909, 0.8129, 0.7599], ["N", 0.0312, 0.7537, 0.5368], ["O", 0.8567, 0.1219, 0.1498], ["Hf", 0.2463, 0.0203, 0.3473], ["Hf", 0.6951, 0.675, 0.8299], ["Hf", 0.9939, 0.2527, 0.9565], ["Hf", 0.4425, 0.1154, 0.1371], ["O", 0.1394, 0.1833, 0.3676], ["Hf", 0.5039, 0.4511, 0.5572], ["O", 0.6409, 0.5087, 0.7805], ["N", 0.3739, 0.175, 0.3012], ["O", 0.6563, 0.6835, 0.0628], ["O", 0.7968, 0.5469, 0.9372], ["O", 0.6513, 0.5904, 0.3189], ["Al", 0.8514, 0.9655, 0.9093], ["O", 0.6846, 0.481, 0.5271], ["O", 0.4421, 0.75, 0.0595], ["O", 0.3725, 0.4381, 0.6714], ["Al", 0.4093, 0.3009, 0.9539], ["Al", 0.9798, 0.6358, 0.4321], ["Hf", 0.7719, 0.1467, 0.3039], ["O", 0.8021, 0.3315, 0.0197], ["O", 0.9745, 0.5005, 0.5062], ["O", 0.4926, 0.9378, 0.2029], ["O", 0.1045, 0.1512, 0.852], ["Hf", 0.4702, 0.1628, 0.4496], ["N", 0.0879, 0.9422, 0.2915], ["O", 0.6322, 0.126, 0.1803], ["Hf", 0.9514, 0.9586, 0.1836], ["Al", 0.7717, 0.4726, 0.0798], ["O", 0.7058, 0.9855, 0.974], ["O", 0.4772, 0.4039, 0.3926], ["O", 0.1603, 0.5547, 0.6981], ["Hf", 0.7685, 0.39, 0.8248], ["N", 0.9645, 0.3983, 0.8525], ["Al", 0.3176, 0.9916, 0.6066], ["N", 0.5634, 0.2708, 0.5794], ["O", 0.421, 0.463, 0.9543], ["Al", 0.6039, 0.9309, 0.3196], ["O", 0.8215, 0.8048, 0.8628], ["O", 0.9953, 0.0803, 0.5601], ["O", 0.2328, 0.8716, 0.9513], ["Hf", 0.7435, 0.3044, 0.5291], ["Hf", 0.2387, 0.2156, 0.7366], ["Al", 0.9546, 0.5583, 0.8926], ["Al", 0.864, 0.0451, 0.6391], ["N", 0.0524, 0.6346, 0.9836], ["O", 0.1852, 0.9615, 0.5121], ["O", 0.8669, 0.5561, 0.1668], ["Hf", 0.0074, 0.9247, 0.4585], ["O", 0.93, 0.9758, 0.7681], ["Hf", 0.7109, 0.1688, 0.0199], ["Hf", 0.2484, 0.6098, 0.2906], ["O", 0.4105, 0.2288, 0.8108], ["O", 0.223, 0.3531, 0.8549], ["O", 0.8634, 0.1347, 0.915], ["O", 0.8421, 0.3622, 0.6634], ["O", 0.0727, 0.2657, 0.1116], ["O", 0.6676, 0.2439, 0.8437], ["O", 0.5327, 0.2235, 0.0165], ["O", 0.3217, 0.8283, 0.3192], ["Hf", 0.4034, 0.8746, 0.8268], ["Al", 0.602, 0.4391, 0.3006], ["O", 0.7418, 0.1382, 0.6374], ["N", 0.3431, 0.8252, 0.6449], ["O", 0.8364, 0.6988, 0.3964], ["O", 0.6939, 0.3141, 0.3425], ["O", 0.2725, 0.0267, 0.1599], ["Hf", 0.1074, 0.9669, 0.8554], ["O", 0.3224, 0.2496, 0.0741], ["Al", 0.1901, 0.7121, 0.9687], ["Hf", 0.5635, 0.1612, 0.726], ["O", 0.2165, 0.438, 0.2692], ["O", 0.0618, 0.6277, 0.2996], ["Hf", 0.2121, 0.2756, 0.2188], ["O", 0.887, 0.237, 0.4321], ["O", 0.7349, 0.714, 0.6587], ["O", 0.4922, 0.9985, 0.7275], ["O", 0.1053, 0.2906, 0.6134], ["Hf", 0.7705, 0.6963, 0.2245], ["O", 0.4094, 0.9841, 0.4661], ["O", 0.5057, 0.6352, 0.5376], ["Hf", 0.4953, 0.5782, 0.0787], ["O", 0.4165, 0.5738, 0.2273], ["Hf", 0.5903, 0.8642, 0.0519], ["O", 0.8502, 0.9044, 0.5704], ["O", 0.989, 0.9546, 0.9972], ["O", 0.3373, 0.1563, 0.5864], ["O", 0.2557, 0.0226, 0.756], ["O", 0.9236, 0.7818, 0.1671], ["Hf", 0.4117, 0.7842, 0.4772], ["Hf", 0.6812, 0.6629, 0.4931], ["Hf", 0.9125, 0.7877, 0.6949], ["Al", 0.0335, 0.6644, 0.1439], ["O", 0.9258, 0.6067, 0.7433], ["Al", 0.0381, 0.2122, 0.4858], ["O", 0.6232, 0.4532, 0.138], ["O", 0.2711, 0.6596, 0.4704], ["O", 0.449, 0.971, 0.9863], ["O", 0.625, 0.0689, 0.3974], ["O", 0.5891, 0.8135, 0.4232], ["Hf", 0.186, 0.7194, 0.6283], ["Hf", 0.2996, 0.5035, 0.8105], ["O", 0.5575, 0.7843, 0.8619], ["N", 0.2074, 0.7087, 0.1362], ["Hf", 0.0126, 0.4452, 0.6656], ["O", 0.3024, 0.6781, 0.8586], ["O", 0.6997, 0.8665, 0.2066]]}, "structure_after_r2scan": {"lattice_angstrom": [[11.23, 0.01, -0.013], [0.01, 11.126, 0.084], [-0.013, 0.084, 11.264]], "sites_fractional": [["O", 0.8647, 0.9949, 0.3441], ["Hf", 0.3185, 0.8549, 0.1355], ["O", 0.0912, 0.8133, 0.7583], ["N", 0.0297, 0.7513, 0.5371], ["O", 0.8552, 0.1247, 0.1482], ["Hf", 0.2471, 0.0192, 0.3461], ["Hf", 0.6954, 0.6762, 0.8286], ["Hf", 0.993, 0.2493, 0.9602], ["Hf", 0.4419, 0.1178, 0.1357], ["O", 0.1409, 0.1846, 0.3696], ["Hf", 0.5022, 0.4497, 0.5544], ["O", 0.6413, 0.5091, 0.7814], ["N", 0.3726, 0.173, 0.3008], ["O", 0.6558, 0.6843, 0.0664], ["O", 0.7971, 0.548, 0.9378], ["O", 0.6516, 0.5905, 0.3209], ["Al", 0.8507, 0.9665, 0.9082], ["O", 0.6826, 0.4806, 0.5293], ["O", 0.4413, 0.7498, 0.0546], ["O", 0.3732, 0.4386, 0.6713], ["Al", 0.4001, 0.3017, 0.9494], ["Al", 0.9787, 0.6345, 0.4321], ["Hf", 0.7723, 0.1489, 0.3026], ["O", 0.7998, 0.3316, 0.0192], ["O", 0.9704, 0.498, 0.5068], ["O", 0.4937, 0.9363, 0.2019], ["O", 0.1063, 0.1527, 0.8551], ["Hf", 0.4715, 0.1631, 0.4478], ["N", 0.0872, 0.943, 0.2911], ["O", 0.6307, 0.1279, 0.1789], ["Hf", 0.9501, 0.959, 0.1837], ["Al", 0.7718, 0.473, 0.08], ["O", 0.7051, 0.9852, 0.9728], ["O", 0.4766, 0.401, 0.3911], ["O", 0.1599, 0.5527, 0.7], ["Hf", 0.7685, 0.3898, 0.8259], ["N", 0.9669, 0.3969, 0.8547], ["Al", 0.318, 0.9905, 0.6064], ["N", 0.5632, 0.2695, 0.579], ["O", 0.422, 0.4649, 0.9537], ["Al", 0.605, 0.9307, 0.3175], ["O", 0.8217, 0.8055, 0.8622], ["O", 0.9993, 0.0808, 0.5606], ["O", 0.2315, 0.8725, 0.9511], ["Hf", 0.7452, 0.3046, 0.5298], ["Hf", 0.2405, 0.2144, 0.7353], ["Al", 0.9553, 0.5574, 0.8943], ["Al", 0.8667, 0.0464, 0.6373], ["N", 0.0519, 0.6342, 0.9856], ["O", 0.1864, 0.9548, 0.5106], ["O", 0.8675, 0.5549, 0.1673], ["Hf", 0.0084, 0.9248, 0.4579], ["O", 0.9299, 0.977, 0.7679], ["Hf", 0.7074, 0.1697, 0.0179], ["Hf", 0.249, 0.6146, 0.2921], ["O", 0.4118, 0.2242, 0.8091], ["O", 0.2365, 0.3493, 0.8609], ["O", 0.8612, 0.1358, 0.9133], ["O", 0.8411, 0.3622, 0.6661], ["O", 0.0734, 0.2664, 0.1136], ["O", 0.6665, 0.2435, 0.8419], ["O", 0.5285, 0.2253, 0.0124], ["O", 0.3231, 0.8229, 0.3174], ["Hf", 0.4018, 0.8708, 0.828], ["Al", 0.601, 0.4402, 0.2996], ["O", 0.7433, 0.1378, 0.6366], ["N", 0.3444, 0.8233, 0.6463], ["O", 0.836, 0.6991, 0.3964], ["O", 0.6943, 0.3157, 0.344], ["O", 0.2727, 0.026, 0.1605], ["Hf", 0.1057, 0.9671, 0.8553], ["O", 0.3215, 0.2521, 0.0766], ["Al", 0.1893, 0.7118, 0.9694], ["Hf", 0.5634, 0.1596, 0.7263], ["O", 0.218, 0.4411, 0.2696], ["O", 0.0626, 0.6278, 0.3016], ["Hf", 0.2124, 0.2785, 0.2205], ["O", 0.8883, 0.2383, 0.4328], ["O", 0.7367, 0.7143, 0.6579], ["O", 0.4897, 0.997, 0.7267], ["O", 0.1058, 0.2921, 0.6146], ["Hf", 0.7707, 0.6954, 0.2242], ["O", 0.4085, 0.9835, 0.4655], ["O", 0.5066, 0.6357, 0.5398], ["Hf", 0.4943, 0.5776, 0.0781], ["O", 0.4168, 0.5742, 0.2263], ["Hf", 0.5899, 0.8648, 0.0524], ["O", 0.8519, 0.9059, 0.5698], ["O", 0.9879, 0.9561, 0.9974], ["O", 0.3361, 0.1563, 0.5841], ["O", 0.2522, 0.0227, 0.7527], ["O", 0.9244, 0.7812, 0.168], ["Hf", 0.412, 0.784, 0.4787], ["Hf", 0.6817, 0.6635, 0.4939], ["Hf", 0.9132, 0.7883, 0.695], ["Al", 0.0328, 0.6618, 0.1451], ["O", 0.9263, 0.6058, 0.7447], ["Al", 0.0398, 0.2148, 0.4861], ["O", 0.6241, 0.4538, 0.1389], ["O", 0.2715, 0.6589, 0.4738], ["O", 0.4474, 0.9714, 0.9868], ["O", 0.6252, 0.0686, 0.3952], ["O", 0.5891, 0.8136, 0.4226], ["Hf", 0.1856, 0.7196, 0.6283], ["Hf", 0.3019, 0.5047, 0.8095], ["O", 0.5579, 0.7841, 0.8611], ["N", 0.2065, 0.7093, 0.136], ["Hf", 0.0105, 0.4453, 0.6674], ["O", 0.3013, 0.6799, 0.8583], ["O", 0.7026, 0.8685, 0.2067]]}, "run_times": ["r²SCAN and HSE06 on the channel's crystal in our DFT code (8 atoms): 40 s on 16 vCPUs (AMD EPYC).", "melt, quench and vibrations of the glass with PET-MAD, 6 runs (110 atoms): 923 to 3,833 s each on 4 vCPUs (AMD EPYC, Intel Xeon).", "r²SCAN relaxation of the glass in our DFT code, 6 runs (110 atoms): 188 to 719 s each on 16 vCPUs (AMD EPYC, Intel Xeon).", "levels of the glass in our DFT code, once with HSE06 and twice with dielectric-dependent PBE0, 6 runs (110 atoms): 466 to 1,047 s each on 16 vCPUs (AMD EPYC, Intel Xeon).", "melt and quench of the insulator on the channel with PET-MAD, 10 runs (225 atoms): 589 to 947 s each on 16 vCPUs (AMD EPYC, Intel Xeon).", "r²SCAN relaxation of the stack in our DFT code, 10 runs (225 atoms): 193 to 536 s each on 16 vCPUs (AMD EPYC, Intel Xeon)."]}